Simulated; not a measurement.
{"formula": "La2W2O9", "space_group": "P-1", "property": "core-level binding energy in X-ray photoemission", "of": {"line": "O 1s"}, "method": {"name": "HSE06 without the valence electrons' spin–orbit coupling, with a core electron taken out of one atom in a supercell of 52 atoms, and the valence electrons relaxed (ΔSCF)", "program": "dft", "known_error": "In our tests without moments, this calculation in HSE06 missed 25 measured lines of B to Ti by 0.45 eV on average, mostly on the low side."}, "notes": ["The hole leaves the supercell charged. The DFT code adds 0.51 eV for its periodic images, with the electrons' permittivity of 4.2 to 4.9 that it gives in r²SCAN.", "Counted from the valence band's top, an energy tells as much of that top as of the atom's charge, and a spectrum that is counted from the Fermi level would lie higher.", "The sites of O are numbered as the structure lists them, and a value without a site is the mean over its atoms.", "The energies are the calculation's own, with no measured line to set their scale. In the supercell, the DFT code's search for a lower state of the electrons was off. Satellites, vibrations and surfaces are left out.", "The remaining notes are on the crystal's structure and ground state.", "In a wide-gap oxide of Ti, V, Nb, Ta, Mo or W, the gap in r²SCAN is typically 0 to 15% below the measured edge of absorption, by our tests."], "structure": {"cell": {"a": 7.048, "b": 7.292, "c": 7.304, "alpha": 70.42, "beta": 83.41, "gamma": 84.98}, "sites": [["La", "2i", 0.124, 0.4123, 0.2708], ["La", "2i", 0.3427, 0.8486, 0.742], ["W", "2i", 0.2219, 0.9385, 0.2711], ["W", "2i", 0.3435, 0.3543, 0.7971], ["O", "2i", 0.0091, 0.0955, 0.2288], ["O", "2i", 0.1581, 0.7459, 0.4909], ["O", "2i", 0.1545, 0.354, 0.65], ["O", "2i", 0.1818, 0.5282, 0.9038], ["O", "2i", 0.2275, 0.8181, 0.0887], ["O", "2i", 0.3127, 0.0899, 0.4166], ["O", "2i", 0.3564, 0.1973, 0.0544], ["O", "2i", 0.4786, 0.4649, 0.292], ["O", "2i", 0.4873, 0.1542, 0.7233]], "relaxed_in": "r²SCAN", "starting_structure": "a measured one from the Crystallography Open Database"}, "values": {"binding_energy_from_the_valence_band_top_eV": 526.66, "binding_energy_from_the_valence_band_top_by_site_eV": {"O1": 526.65, "O2": 526.95, "O3": 526.81, "O4": 526.44, "O5": 526.28, "O6": 525.99, "O7": 526.99, "O8": 527.16, "O9": 526.64}, "counted_from": "the valence band's top"}, "ground_state": {"method": "r²SCAN", "program": "dft", "energy_above_hull_meV_per_atom": 0, "magnetic_order": "none"}, "notes_on_the_results": {"notes": ["The same calculation in plain r²SCAN gives a mean of 528.04 eV. Part of that difference is the core's own, and alike in all of the element's crystals."]}, "run_times": {"this_property": ["HSE06 single point (26 atoms, 16 k-points): 33 s on 16 vCPUs (AMD EPYC).", "r²SCAN DFPT permittivity and Born charges with their ground state (26 atoms, 36 k-points, further k-points of its own for the field's response): 4 s on one H100 GPU.", "pydefect, image-charge correction: 2 s on 4 vCPUs (Intel Xeon).", "HSE06 ΔSCF core-level binding energy from a ground state and a spin-polarised core-hole run, 9 runs (52 atoms, 8 k-points): 39 to 56 min each on 16 vCPUs (AMD EPYC), summing to 7.0 h.", "r²SCAN single point (26 atoms, 16 k-points): 15 s on 4 vCPUs (AMD EPYC).", "r²SCAN ΔSCF core-level binding energy from a ground state and a spin-polarised core-hole run, 9 runs (52 atoms, 8 k-points): 57 to 86 s each on 16 vCPUs (AMD EPYC), summing to 10 min.", "Together these used 115 vCPU-hours and 4 s of an H100."]}}